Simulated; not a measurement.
{"formula": "TiV2Al3", "space_group": "Cmmm", "property": "Bader charges", "method": {"name": "r²SCAN, with Bader's analysis of the density", "program": "our DFT code", "known_error": "In our tests on over 100 crystals, our DFT code's and VASP's mean charges of an element differed by 0.01 e in the median, and by about 0.3 e at most, in perchlorates, where our DFT code's match a calculation with all the electrons."}, "notes": ["Sites are numbered by element in the order of the structure's list, and are given only where an element's atoms differ by 0.05 e or more.", "A Bader charge is not an oxidation state: in a salt it's usually smaller, and in an alloy it also counts how the atoms share the space.", "Our own script averages the atoms' charges, and gives any maximum of the density on a bond between two like atoms of a non-metal or metalloid to those atoms.", "Electrons between the atoms, as in an electride, count as an atom's unless the density has a maximum there.", "The remaining notes are on the crystal's structure and ground state.", "r²SCAN's large moments on V made several metals' volumes over 5% too large in our tests."], "caution": "The crystal's structure or ground state is in some doubt; see the notes after the results.", "values": {"mean_charges_e": {"Ti": 0.88, "V": 0.17, "Al": -0.41}, "charges_of_unlike_sites_e": {"Al1": -0.49, "Al2": -0.37}, "mean_basin_volumes_Å3": {"Ti": 12.1, "V": 14.3, "Al": 16.8}}, "structure": {"cell": {"a": 3.949, "b": 11.65, "c": 3.961}, "sites": [["Ti", "2a", 0, 0, 0], ["V", "4i", 0, 0.3261, 0], ["Al", "2c", 0.5, 0, 0.5], ["Al", "4j", 0, 0.1668, 0.5]], "relaxed_in": "r²SCAN", "starting_structure": "a calculated one from the Alexandria database"}, "ground_state": {"method": "r²SCAN", "program": "our DFT code", "energy_above_hull_meV_per_atom": 20, "magnetic_order": "antiferromagnetic"}, "notes_on_the_results": {"notes": ["The remaining notes are on the crystal's structure and ground state.", "Only some starts reach its moments, and DFT often gives such a metal moments that the real one lacks, so this one's may not be real."]}, "run_times": {"this_property": ["Our DFT code, r²SCAN single point with Bader charges (12 atoms, 540 k-points, spin-polarised): 29 s on 16 vCPUs (AMD EPYC)."]}}